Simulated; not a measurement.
{"formula": "Tl2PbNb2O7", "space_group": "C2/m", "property": "spin–orbit splittings at the band edges", "method": {"name": "r²SCAN with spin–orbit coupling", "program": "dft", "known_error": "In our tests on 11 semiconductors with no atom heavier than tellurium, r²SCAN's split-off energies were typically 5% under the measured ones (in Carrier and Wei, arXiv:cond-mat/0403409), while its gaps are usually too narrow, and its spin splittings have had only one test against measurement (Sakano et al., arXiv:1205.3005)."}, "notes": ["The bands, and so the gap, were made self-consistent with spin–orbit coupling, with no atom moved.", "The crystal has an inversion, which with time reversal keeps every level twofold, so no band's spins are split.", "Coordinates of k are in the reciprocal axes of the conventional cell.", "The remaining notes are on the crystal's structure and ground state.", "The gap in r²SCAN+rVV10 is typically 20 to 30% too narrow, by our tests."], "values": {"r²SCAN_gap_without_the_coupling_eV": 1.85, "r²SCAN_gap_with_the_coupling_eV": 1.84, "valence_top_at": "zone-boundary point k = (0.5, 0.5, −0.5)", "conduction_bottom_at": "Γ", "valence_spin_splitting_meV": 0, "valence_spin_splitting_coefficient_α_eV_Å": 0, "conduction_spin_splitting_meV": 0, "conduction_spin_splitting_coefficient_α_eV_Å": 0}, "structure": {"cell": {"a": 5.668, "b": 5.637, "c": 11.447, "beta": 100.58}, "sites": [["Tl", "4i", 0.1874, 0, 0.3939], ["Pb", "2a", 0, 0, 0], ["Nb", "4i", 0.4133, 0, 0.8125], ["O", "2b", 0, 0.5, 0], ["O", "4i", 0.3802, 0, 0.6484], ["O", "8j", 0.1898, 0.2528, 0.8279]], "relaxed_in": "r²SCAN+rVV10", "starting_structure": "a calculated one from the Alexandria database"}, "ground_state": {"method": "r²SCAN+rVV10", "program": "dft", "energy_above_hull_meV_per_atom": 1, "magnetic_order": "none"}, "notes_on_the_results": {"notes": ["Without the coupling, neither edge is a threefold level that lies clear of the other bands, so no split-off energy is given."]}, "run_times": {"this_property": ["r²SCAN single point, 2 runs (12 atoms): 7 s (48 k-points) and 20 s (256 k-points) on 4 vCPUs (Intel Xeon).", "r²SCAN single point with band energies (12 atoms, 48 k-points, bands at 103 k-points): 9 s on 16 vCPUs (Intel Xeon).", "r²SCAN single point with band energies, 2 runs (12 atoms, 48 k-points): 10 s (bands at 17 k-points) and 11 s (bands at 29 k-points) on 4 vCPUs (Intel Xeon).", "r²SCAN+SOC single point with band energies (12 atoms, 48 k-points, with a search for the band edges over many further k-points): 23 s on 16 vCPUs (Intel Xeon).", "Together these used 12 vCPU-minutes."]}}